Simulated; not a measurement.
{"formula": "V2CoIr5", "space_group": "Pbam", "property": "orbital make-up of the electronic states", "method": {"name": "r²SCAN, with Löwdin's projections of the states", "program": "our DFT code", "known_error": "In our tests on 61 crystals, our DFT code and VASP agreed within 0.05 eV on a centre and 1 point on a share nine times in ten, but another choice of orbitals often changes a share by 10 to 60% of itself, and typically moves a centre by 0.1 eV, or by 0.3 for an early metal's d and 0.7 for a metal's p."}, "notes": ["Our DFT code projects the states on free atoms' orbitals, made orthogonal by Löwdin's method, and our own script averages over energy, so counts and shares are approximate.", "A shell's centre is the mean energy of the middle 80% of its filled states, over all its element's atoms, and its marks are the means around their 10% and 90% points. Its count includes its share of the bonds, so a formally empty shell has one too.", "Energies are from the Fermi level, and states are counted down to −12 eV, or −17 for V 3d. A shell may have gaps between its marks, so its centre is a mean and needn't be a level. Weight in a distant band can pull a mark far out, and the centre too.", "Densities of states are of both spins, and are converged to about 5%, except beside narrow peaks and in dips. Those at the Fermi level are averaged over about 0.1 eV, so beside a steep edge they take in its tail.", "The rest of the states lies in shells that aren't named, such as most elements' outer s, or in no orbital, as between the atoms. Most metals' empty p shells aren't projected on, so their neighbours' counts and shares take in part of that weight.", "These states are calculated without spin–orbit coupling, which would split Ir 5d.", "The remaining notes are on the crystal's structure and ground state.", "r²SCAN puts the magnetic metals Cr, Fe and Co too low in energy beside many of their compounds, so one that has been made can seem unstable, most of all where that element is among its competing phases.", "r²SCAN can give a metal moments that are too large, or that the real one lacks, and can choose the wrong order."], "values": {"filled_shells": {"V 3d": {"electrons_per_atom": 3.8, "centre_eV": -2.77, "lower_mark_eV": -5.9, "upper_mark_eV": -0.8}, "Co 3d": {"electrons_per_atom": 7.8, "centre_eV": -2.25, "lower_mark_eV": -4.7, "upper_mark_eV": -0.6}, "Ir 5d": {"electrons_per_atom": 7.9, "centre_eV": -3.81, "lower_mark_eV": -6.3, "upper_mark_eV": -1.1}}, "states_at_the_fermi_level_per_eV_per_atom": 0.41, "mean_states_per_eV_per_atom_in_ranges_from_the_fermi_level": {"−1.5 to 0 eV": 0.96, "−0.3 to 0 eV": 0.49, "0 to 0.3 eV": 0.53, "0 to 1.5 eV": 1.19}, "shares_at_the_fermi_level_percent": {"Ir 5d": 49, "V 3d": 27, "Co 3d": 17, "the rest": 7}, "states_at_the_fermi_level_per_eV_per_atom_of_its_element": {"V 3d": 0.44, "Co 3d": 0.57, "Ir 5d": 0.32}}, "structure": {"cell": {"a": 5.329, "b": 10.635, "c": 3.78}, "sites": [["V", "4g", 0.2505, 0.1227, 0], ["Co", "2b", 0, 0, 0.5], ["Ir", "2d", 0, 0.5, 0.5], ["Ir", "4g", 0.2337, 0.8802, 0], ["Ir", "4h", 0.0123, 0.2493, 0.5]], "relaxed_in": "r²SCAN", "starting_structure": "a calculated one from the Alexandria database"}, "ground_state": {"method": "r²SCAN", "program": "our DFT code", "energy_above_hull_meV_per_atom": 34, "magnetic_order": "antiferromagnetic"}, "notes_on_the_results": {"notes": ["Within 1.5 eV of the Fermi level the density of states, per eV and atom and averaged over about 0.1 eV, is highest (1.57) at +1.45 eV. Within 1.5 eV of the Fermi level it is lowest (0.41) at the Fermi level."]}, "run_times": {"this_property": ["Our DFT code, r²SCAN single point with density of states (32 atoms, 144 k-points, 833-point k-mesh for the density of states, spin-polarised): 12 min on 16 vCPUs (AMD EPYC)."]}}